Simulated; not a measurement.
{"formula": "ZnSe", "space_group": "P6_3mc", "property": "Seebeck coefficient against doping and temperature", "of": {"carriers": "holes"}, "method": {"name": "Boltzmann equation at a constant relaxation time, on HSE06's bands with spin–orbit coupling, as our own script fitted them to its levels and r²SCAN's", "program": "The DFT code and BoltzTraP2 26.3.1"}, "notes": ["BoltzTraP2 interpolated the bands from 77 k-points that symmetry leaves distinct, and misses further points near the edges by about 1 meV.", "Each mass is that of one parabolic band with as many holes and the same conductivity or Seebeck coefficient.", "The values without an axis are for grains of all orientations side by side.", "While one sign of carrier conducts, the coefficient depends on how the relaxation time changes with energy, and not on its length. The second set of values has scattering in proportion to the density of states, which in doped crystals missed measurements by more, nearly always falling short, and sometimes had the wrong sign.", "Doping only moves the Fermi level in the static crystal's bands, which is crude at 10²¹ per cm³. Phonon drag and polarons are left out, and whether the crystal can be so doped or so heated isn't calculated.", "The remaining notes are on the crystal's structure and ground state.", "The gap in r²SCAN is typically 20 to 30% too narrow, by our tests."], "caution": "Some of these results are doubtful; see the notes after them.", "values": {"net_doping_per_cm3": [1e+18, 1e+19, 1e+20, 1e+21], "seebeck_coefficient_microvolt_per_K": {"300 K": [469, 282, 131, 37], "600 K": [589, 393, 208, 76], "900 K": [653, 456, 264, 113]}, "seebeck_coefficient_with_scattering_by_density_of_states_microvolt_per_K": {"300 K": [364, 183, 80, 13], "600 K": [501, 308, 143, 32], "900 K": [572, 376, 192, 55]}, "seebeck_coefficient_by_axis_microvolt_per_K": {"a": {"300 K": [456, 270, 126, 37], "600 K": [582, 386, 205, 75], "900 K": [649, 452, 262, 112]}, "c": {"300 K": [515, 321, 143, 37], "600 K": [607, 409, 217, 77], "900 K": [662, 464, 270, 115]}}, "conductivity_over_relaxation_time_1e18_per_ohm_m_s": {"300 K": [0.037, 0.35, 3.2, 27], "600 K": [0.032, 0.32, 3.1, 27], "900 K": [0.03, 0.3, 3.0, 27]}, "conductivity_over_relaxation_time_by_axis_1e18_per_ohm_m_s": {"a": {"300 K": [0.043, 0.4, 3.4, 28], "600 K": [0.035, 0.34, 3.3, 28], "900 K": [0.032, 0.32, 3.1, 27]}, "c": {"300 K": [0.024, 0.25, 2.9, 26], "600 K": [0.028, 0.28, 2.8, 26], "900 K": [0.028, 0.28, 2.8, 25]}}, "fermi_level_below_the_valence_band_top_eV": {"300 K": [-0.07, -0.01, 0.08, 0.32], "600 K": [-0.21, -0.09, 0.05, 0.31], "900 K": [-0.37, -0.19, 0.0, 0.29]}, "conductivity_mass_in_electron_masses": {"300 K": [0.77, 0.8, 0.87, 1.0], "600 K": [0.87, 0.88, 0.9, 1.0], "900 K": [0.93, 0.93, 0.94, 1.1]}, "seebeck_mass_in_electron_masses": {"300 K": [0.83, 0.88, 1.1, 1.2], "600 K": [1.1, 1.1, 1.1, 1.3], "900 K": [1.1, 1.2, 1.2, 1.4]}, "highest_power_factor_over_relaxation_time_1e10_W_per_m_K2_s": {"300 K": 5.6, "600 K": 16, "900 K": 34}, "doping_at_that_power_factor_per_cm3": {"300 K": 1e+20, "600 K": 3e+20, "900 K": 1e+21}, "seebeck_coefficient_at_that_power_factor_microvolt_per_K": {"300 K": 116, "600 K": 127, "900 K": 113}, "gap_of_these_bands_eV": 2.32}, "structure": {"cell": {"a": 4, "c": 6.57}, "sites": [["Zn", "2b", "1/3", "2/3", 0], ["Se", "2b", "1/3", "2/3", 0.374]], "relaxed_in": "r²SCAN", "starting_structure": "a measured one from the Crystallography Open Database"}, "ground_state": {"method": "r²SCAN", "program": "dft", "energy_above_hull_meV_per_atom": 0, "magnetic_order": "none"}, "notes_on_the_results": {"notes": ["The bands are r²SCAN's, corrected by a fit to HSE06's own levels at 56 k-points. Near the edges the fit misses a point that is left out of it by about 1 meV, on average.", "The bands have a gap of 2.32 eV, against a gap of 1.80 eV in r²SCAN with spin–orbit coupling.", "Within 0.3 eV of their top, the valence bands have maxima at Γ (one valley) and at Γ (one valley, 0.06 eV lower).", "The highest power factor is sought among the dopings of 10¹⁷ to 10²¹ per cm³ that give the coefficient the carriers' own sign, and leave the Fermi level within 0.5 eV of the gap. At 900 K it is still rising at one of those limits."], "on_the_method": {"known_error": "In our only tests with gaps over 1 eV in r²SCAN, on three oxides and TiCoSb, whose gaps reach 2.2 eV, it fell short of all 14 measured coefficients, typically by a third."}}, "run_times": {"this_property": ["r²SCAN+SOC single point with band energies, 5 runs (4 atoms, 144 k-points): from 14 s (bands at 3 k-points) to 24 s (bands at 48 k-points) on 4 vCPUs, summing to 88 s.", "Gaussian-process model of a hybrid's correction to the bands, 3 runs: 1 s each on 4 vCPUs (AMD EPYC), summing to 3 s.", "HSE06+SOC single point with band energies, 2 runs (4 atoms, 75 k-points, light settings): 61 s (bands at 19 k-points) and 92 s (bands at 27 k-points) on 16 vCPUs (AMD EPYC).", "BoltzTraP2, band interpolation and Boltzmann transport (4 atoms, 14 bands, 77 irreducible k-points): 6 s on 4 vCPUs (AMD EPYC).", "BoltzTraP2, band interpolation and search for valleys (4 atoms, 14 bands, 77 irreducible k-points): 2 s on 4 vCPUs (AMD EPYC).", "Together these used 47 vCPU-minutes."]}}